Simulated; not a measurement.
{"property": "core-level binding energies and their shifts (XPS)", "surface": "bare TiN(100)", "species": "HNMe2 (dimethylamine), adsorbed whole. Its N is bonded to 1 Ti of the surface.", "structure_from": "r²SCAN+rVV10 in our DFT code relaxed it, after a search with a learned potential. It's the lowest structure found in which the adsorbate stays whole, and its reactions, which may lead lower, weren't searched for. In that functional it lies at -1.15 eV from the clean slab and the free adsorbate.", "series": ["Core levels after adsorption of ammonia and the methylamines on bare TiN(100), changing the number of methyl groups", "Core levels after adsorption of the secondary amines on bare TiN(100), changing the alkyl groups", "Core levels after adsorption of HNMe2 on the bare (100) faces of cubic nitrides and carbides, changing the compound", "Core levels after adsorption of HNMe2 on the metals, nitrides and oxides that meet in selective deposition, changing the surface"], "slab": "The slab was cut from the bulk crystal, with 4 atomic layers. The lowest 2 are held at the bulk's places. Here its cell has 52 Ti, 53 N, 2 C and 7 H in all, on 1.16 nm², which makes 0.86 of the added species per nm².", "definition": "A binding energy is the energy that takes one electron out of that atom's core shell, with the other electrons relaxed and the nuclei held, as in the main line of an X-ray photoelectron spectrum (XPS). It counts from the Fermi level. For a shift from a gas, the clean face's work function is added. A shift is this line less the other, so that a positive one is a higher binding energy. Its initial-state part is the change in the depth of the shell's Kohn–Sham level without a hole, and its final-state part is the rest, which is negative where the hole is better screened. Satellites, multiplets and vibrations are left out.", "method": "Plane-wave PAW DFT in VASP 6.6.1, in r²SCAN, RPBE and PBEsol, all on that one structure, with a cutoff of 450 eV, real-space projectors, Gaussian smearing of 0.15 eV, a Γ-centred 3×3 mesh, and the Coulomb kernel cut off across the vacuum. The PAW files are Ti_sv, N_GW, C and H. Each energy is the difference of two self-consistent total energies, with and without the hole (ΔSCF). The hole is spherical and has no spin, and the rest of the core is frozen. The runs have no spin. The electron goes to the Fermi level. Our own classical correction, for a charge and its mirror image with the calculated dipole, takes out the repulsion of the hole's periodic images. Charges are Bader's, from critic2, and count the hole's own. They're only a rough guide to a shift, since a hole makes its atom's basin swell, and the border between two atoms of one element moves easily. So a species' gain of Bader electrons overstates what the hole draws from the slab, most of all where its atom is bonded to the surface. A bond here is a distance within about 0.4 Å of the sum of two covalent radii.", "scale": "The calculation gives only differences, so each functional is made to match one measured line of each element, which no shift depends on: N 1s at 405.52 eV in NH3 gas (as given by Jana and Herbert, 2023); C 1s at 290.84 eV in CH4 gas (as given by Wang and Chong, 2025); Ti 2p3/2 at 453.8 eV from the Fermi level in titanium (as given by the X-Ray Data Booklet).", "known_errors": "Our lab check was on faces of metals, clean and with atoms or small molecules. r²SCAN missed 19 measured shifts of the substrate's own top atoms by 0.07 eV on average, or 20% of their mean size (RPBE by 0.06 eV and PBEsol by 0.06 eV), and by 0.1 at most, and had the right sign in 15 of the 15 of 0.2 eV or more. It missed 34 binding energies by 0.20 eV on average, or 0.05% (RPBE by 0.26 eV and PBEsol by 0.27 eV), and by 0.7 at most. In a change of those from one species or surface to another it missed by 0.29 eV, or 23% of the changes' mean size. That met our own marks. It had no case like this one, with such a species on this sort of substrate, so these values' errors may be larger. The scale of Ti is set in a metallic crystal, and carries over to other materials less well. On such scales r²SCAN's binding energies of gases were off from measurements by -0.1 to +0.1 eV for Sn, -1.2 to -0.3 eV for Ti, -1.1 to -0.3 eV for Cr, +0.3 to +0.4 eV for Fe and +0.2 to +0.9 eV for Co (at most 0.3%), and no other element was tested. A distance between such a line and another element's has that error too, and shifts between like compounds should be surer. On the molecules by which we chose the PAW files, r²SCAN's shifts differed on average from those of all-electron PySCF, whose whole core relaxes, by 0.04 eV for N (1%; 8 molecules; 0.02 eV in the final-state part alone), 0.05 eV for C (1%; 10 molecules; 0.03 eV in the final-state part alone) and 0.09 eV for Ti (3%; 3 molecules; 0.10 eV in the final-state part alone). In tests on Al, Cu or Ru, a line moved by 0.02 eV on average and 0.07 at most with the holes twice as far apart, at the same coverage (6 holes, in PBEsol); by 0.01 eV on average and 0.02 at most with a finer k-mesh (6 holes, in PBEsol); by 0.04 eV on average and 0.14 at most with a cutoff of 600 eV and exact projectors (6 holes, in r²SCAN). At the top of a tall species the holes' distance moved one by 0.11 eV. No thicker slab of a metal was tested. No shift of a surface species from a free molecule was checked against measurements, and such a one also has the error of the face's vacuum level. The lines are for this coverage, and include the field of the species in the other cells. In three PBEsol tests outside metals, a quarter of the coverage moved a line by 0.14 to 0.37 eV, or 14 to 27% of the species' change to the vacuum level. A line also depends on its structure: bonds 0.02 Å shorter moved one molecule's Hf 4f by 0.22 eV.", "substrate": {"about": "Its own lines are of a hole in a supercell of 128 atoms of the bulk crystal, at the slab's calculated lattice. The scales' crystals have lattices of their own, so even a pure metal's line can differ a little from the one that sets its scale.", "binding_energy_eV": {"Ti 2p3/2": {"r²SCAN": 454.73, "RPBE": 454.75, "PBEsol": 454.76}, "N 1s": {"r²SCAN": 397.22, "RPBE": 397.22, "PBEsol": 397.43}}, "clean_face's_work_function_eV": {"r²SCAN": 2.71, "RPBE": 2.63, "PBEsol": 2.91}, "work_function_with_the_species_in_r²SCAN_eV": 2.16}, "lines": [{"line": "N 1s", "atom": "N1", "which_is": "N in HNMe2, bonded to H and 2 C, and to Ti of the surface", "atoms_like_it_with_itself": 1, "bond_lengths_ang": {"H": [1.02], "C": [1.47, 1.47], "surface Ti": [2.34]}, "height_over_the_clean_face's_outermost_heavy_atom_ang": 2.3, "doubt": "With a hole in every cell the work function is under 2 eV, so the species probably draws too many electrons. In one such test, putting the holes twice as far apart cut those by 30%, and the line by 0.11 eV.", "binding_energy_eV": {"r²SCAN": 401.11, "RPBE": 401.03, "PBEsol": 401.04}, "shifts": [{"from": "the substrate's own line", "eV": {"r²SCAN": 3.89, "RPBE": 3.81, "PBEsol": 3.6}, "initial-state_part_in_r²SCAN_eV": 2.06, "final-state_part_in_r²SCAN_eV": 1.83}, {"from": "free HNMe2's N bonded to H and 2 C", "eV": {"r²SCAN": -1.04, "RPBE": -1.18, "PBEsol": -1.02}, "initial-state_part_in_r²SCAN_eV": 1.59, "final-state_part_in_r²SCAN_eV": -2.63}], "in_r²SCAN": {"bader_charge_without_and_with_the_hole_e": [-1.19, -1.28], "species'_gain_of_bader_electrons_with_the_hole": 0.59, "correction_for_the_hole's_images_already_included_eV": -0.01}}, {"line": "C 1s", "atom": "C2", "which_is": "C in HNMe2, bonded to 3 H and N", "atoms_like_it_with_itself": 2, "bond_lengths_ang": {"H": [1.09, 1.09, 1.1], "N": [1.47]}, "height_over_the_clean_face's_outermost_heavy_atom_ang": 2.9, "doubt": "With a hole in every cell the work function is under 2 eV, so the species probably draws too many electrons. In one such test, putting the holes twice as far apart cut those by 30%, and the line by 0.11 eV.", "binding_energy_eV": {"r²SCAN": 287.18, "RPBE": 287.03, "PBEsol": 286.97}, "shifts": [{"from": "free HNMe2's C bonded to 3 H and N", "eV": {"r²SCAN": -1.52, "RPBE": -1.7, "PBEsol": -1.54}, "initial-state_part_in_r²SCAN_eV": 0.85, "final-state_part_in_r²SCAN_eV": -2.37}], "in_r²SCAN": {"bader_charge_without_and_with_the_hole_e": [0.34, -0.87], "species'_gain_of_bader_electrons_with_the_hole": 0.6, "range_of_the_like_atoms'_initial-state_shifts_from_this_one_eV": [0.0, 0.06], "correction_for_the_hole's_images_already_included_eV": 0.0}}, {"line": "Ti 2p3/2", "atom": "Ti3", "which_is": "surface Ti bonded to 5 N, and to N of the species", "atoms_like_it_with_itself": 1, "bond_lengths_ang": {"N": [2.09, 2.12, 2.12, 2.13, 2.13], "species N": [2.34]}, "height_over_the_clean_face's_outermost_heavy_atom_ang": -0.1, "binding_energy_eV": {"r²SCAN": 454.89, "RPBE": 454.88, "PBEsol": 454.88}, "shifts": [{"from": "the substrate's own line", "eV": {"r²SCAN": 0.17, "RPBE": 0.13, "PBEsol": 0.13}, "initial-state_part_in_r²SCAN_eV": 0.26, "final-state_part_in_r²SCAN_eV": -0.09}], "in_r²SCAN": {"bader_charge_without_and_with_the_hole_e": [1.87, 1.49], "correction_for_the_hole's_images_already_included_eV": 0.0}}], "agreement_of_the_functionals": {"shifts_whose_sign_they_agree_on": 4, "shifts_whose_sign_they_disagree_on": 0, "their_mean_span": "0.17 eV, or 10% of the shifts' mean size"}, "clean_face's_top_atoms'_binding_energies_in_r²SCAN_eV": ["N bonded to 5 Ti, 0.0 Å deep: 396.83", "Ti bonded to 5 N, 0.2 Å deep: 454.80", "N bonded to 6 Ti, 2.2 Å deep: 397.44", "Ti bonded to 6 N, 2.2 Å deep: 454.55"], "structure": {"about": "In Å, with z along the outward normal. The atoms with lines are numbered, and the rest of the species and the slab's nearest atoms follow.", "cell_ang": [[10.77, 0.0, 0.0], [0.0, 10.77, 0.0], [0.0, 0.0, 21.0]], "atoms": ["N1 0.00 0.00 0.00", "C2 0.82 1.04 0.63", "Ti3 0.10 -0.08 -2.34", "C 0.14 -1.28 0.71", "H 0.60 2.00 0.18", "H 0.64 1.10 1.71", "H 1.88 0.80 0.47", "H -0.98 0.28 0.06", "H -0.56 -2.01 0.30", "H -0.03 -1.17 1.78", "H 1.15 -1.66 0.55", "N 0.09 -0.08 -4.42", "N 2.18 0.34 -2.28", "N 0.51 -2.16 -2.29", "N -1.99 -0.49 -2.27", "N -0.33 2.01 -2.29", "Ti 1.76 2.41 -2.44", "Ti 0.51 -2.13 -4.44", "Ti 2.15 0.34 -4.43", "Ti -1.96 -0.49 -4.43", "Ti -0.32 1.98 -4.43", "Ti -1.57 -2.57 -2.44", "Ti 2.59 -1.74 -2.44", "Ti -2.40 1.59 -2.44", "N 1.34 4.48 -2.28", "Ti -0.74 4.07 -2.44"]}, "run_times": ["the ground state of a slab in VASP, in PBEsol and then RPBE and then r²SCAN (114 atoms): 2,735 s on 16 vCPUs (Intel Xeon).", "a core hole of a slab in VASP, in PBEsol and then RPBE and then r²SCAN, 3 runs (114 atoms): 2,329 to 4,763 s each on 16 vCPUs (AMD EPYC)."]}